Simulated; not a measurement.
{"series": "CH3* → CH2* + H* on Mo(110)", "what_changes": "the layer that covers the face", "about": "These values are gathered from the members' own records, and the series may have further members that aren't given here. A pair of members is compared in the methods that have both. The methods disagree on it if two put it in opposite orders, each by more than any stated margin, and it's otherwise too close to tell if one is within that margin. Signs are counted likewise. A percentage is null where the mean size is within the margin. Agreement between methods doesn't show that they're right.", "quantities": [{"quantity": "the top above the reactants, in eV", "methods_and_checks": ["Plane-wave PAW DFT. rev-vdW-DF2 made the structures and vibrations, from starts that learned potentials proposed, and r²SCAN+rVV10, optB88-vdW and RPBE are single points on those structures. optB88-vdW is close kin to rev-vdW-DF2, so their agreement shows little. RPBE has no dispersion, so it binds large fragments too weakly, to the slab and to each other. A star marks what is adsorbed. Energies are electronic, with no zero-point energy unless they say so. PET-MAD ran with D3 dispersion. A covered cell keeps its whole layer, and no barrier to getting through that is counted. Against 15 barriers of small molecules on Ru, Rh, Ir and NiAl, derived from measurements (three are those of functionals that match molecular beams, one of them RPBE), the mean absolute error was 0.41 eV (46% of the mean size) in rev-vdW-DF2, 0.50 (55%) in r²SCAN+rVV10, 0.35 (39%) in optB88-vdW and 0.16 (18%) in RPBE. On average rev-vdW-DF2 put the 7 from the gas 0.56 eV (77%) too low, the 5 splittings on the surface 0.29 eV (31%) too low and the 3 recombinations 0.28 eV (22%) too high. In rev-vdW-DF2, 29 differences between them of over 0.2 eV (0.87 on average) were 58% off, and 86% had the right sign. So rev-vdW-DF2 missed our pass mark (0.2 eV and 25%, with differences under 50% off and 85% right in sign). RPBE met it. Trends between faces are barely tested. No measured case had a halogen, a precursor or a large ligand, or was on Mo or a silicide. That check is of clean faces. Among spectators only two values were checked, water's binding among O on Ru and CO's barrier to burning among O on Rh (with 0.44 of a layer, against the measured 0.5), and the mean absolute error was 0.18 eV (20% of the mean size) in rev-vdW-DF2, 0.33 (37%) in r²SCAN+rVV10, 0.18 (21%) in optB88-vdW and 0.27 (30%) in RPBE. These are too few for a pass."], "members": [{"member": "none", "rev-vdW-DF2": 0.65, "r²SCAN+rVV10": 0.68, "optB88-vdW": 0.69, "RPBE": 0.69}, {"member": "CH3*, 6 in the cell, or 5.3 a nm²", "note": "Its own record lists doubts.", "rev-vdW-DF2": 0.51, "r²SCAN+rVV10": 0.54, "optB88-vdW": 0.57, "RPBE": 0.57}, {"member": "CH3*, 8 in the cell, or 7.1 a nm²", "note": "Its own record lists doubts.", "rev-vdW-DF2": 0.59, "r²SCAN+rVV10": 0.62, "optB88-vdW": 0.65, "RPBE": 0.63}], "agreement": {"margin": 0.05, "all methods but RPBE": {"on_each_member's_sign": {"agree": 3, "disagree": 0}, "on_each_pair's_order": {"agree": 2, "disagree": 0, "too_close_to_tell": 1}}, "all methods": {"on_each_member's_sign": {"agree": 3, "disagree": 0}, "on_each_pair's_order": {"agree": 2, "disagree": 0, "too_close_to_tell": 1}}, "r²SCAN+rVV10 against rev-vdW-DF2": {"on_each_member's_sign": {"agree": 3, "disagree": 0}, "on_each_pair's_order": {"agree": 3, "disagree": 0}, "mean_difference": 0.03, "mean_absolute_difference_as_percent_of_the_mean_size": 5.1, "mean_absolute_difference_in_changes_between_members_as_percent_of_their_mean_size": 0.0}, "optB88-vdW against rev-vdW-DF2": {"on_each_member's_sign": {"agree": 3, "disagree": 0}, "on_each_pair's_order": {"agree": 2, "disagree": 0, "too_close_to_tell": 1}, "mean_difference": 0.0533, "mean_absolute_difference_as_percent_of_the_mean_size": 9.1, "mean_absolute_difference_in_changes_between_members_as_percent_of_their_mean_size": 14.3}, "RPBE against rev-vdW-DF2": {"on_each_member's_sign": {"agree": 3, "disagree": 0}, "on_each_pair's_order": {"agree": 3, "disagree": 0}, "mean_difference": 0.0467, "mean_absolute_difference_as_percent_of_the_mean_size": 8.0, "mean_absolute_difference_in_changes_between_members_as_percent_of_their_mean_size": 14.3}}}]}